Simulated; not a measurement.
{"formula": "Ba3AgGa", "space_group": "C2/m", "property": "relaxed structure and formation energy", "method": {"name": "r²SCAN", "program": "dft", "known_error": "On alloys and other crystals with few anions or none in our tests, it missed measured formation enthalpies by 0.05 eV per atom and volumes by 1.5% on average. Its competing phases and elements may have used any of our builds. Put on one zero, their energies agreed within 0.13 meV per atom in nine of ten, but about one magnetic run in fifty ended in another state."}, "notes": ["A learned potential took the relaxation's first steps, and DFT finished it. No distortion of lower symmetry was looked for, except any that an order of spins or orbitals brings, so the crystal may be unstable against one.", "The hull is built from a list of measured and predicted phases of these elements, in the same method. Most of those were relaxed by a learned potential and then loosely by DFT, which in a few left the potential's cell as it was.", "In our tests the cohesive energies of 22 transition metals missed by 0.4 eV per atom on average, and a compound carries its elements' errors in proportion.", "The states at the Fermi level are averaged over about 0.1 eV.", "A label such as Ba1 counts that element's sites, in the structure's order.", "The formation energy is relative to bcc Ba, fcc Ag and α-Ga.", "Our list of phases has no other structure of this formula, so none was compared.", "r²SCAN can give a metal moments that are too large, or that the real one lacks, and can choose the wrong order."], "caution": "Some of these results are doubtful; see the notes after them.", "structure": {"cell": {"a": 19.76, "b": 4.449, "c": 10.087, "beta": 99.94}, "sites": [["Ba", "4i", 0.0642, 0, 0.3435], ["Ba", "4i", 0.2189, 0, 0.6964], ["Ba", "4i", 0.4002, 0, 0.0413], ["Ag", "4i", 0.4345, 0, 0.4001], ["Ga", "4i", 0.2279, 0, 0.0457]], "relaxed_in": "r²SCAN", "before_relaxation": {"source": "a calculated one from the Alexandria database", "space_group": "C2/m", "cell": {"a": 19.373, "b": 4.514, "c": 9.889, "beta": 96.34}, "sites": [["Ba", "4i", 0.0633, 0, 0.3336], ["Ba", "4i", 0.2216, 0, 0.6918], ["Ba", "4i", 0.3985, 0, 0.0504], ["Ag", "4i", 0.4303, 0, 0.4076], ["Ga", "4i", 0.2251, 0, 0.0536]]}}, "values": {"formation_energy_eV_per_atom": -0.261, "energy_above_hull_meV_per_atom": 46, "cohesive_energy_eV_per_atom": 2.63, "band_gap_eV": 0.0, "states_at_fermi_level_per_eV_per_atom": 0.79, "unenhanced_sommerfeld_coefficient_mJ_per_K2_per_mol_of_atoms": 1.87, "density_g_per_cm3": 4.48, "volume_Å3_per_atom": 43.67, "magnetic_order": "ferrimagnetic", "kind_of_order_is_decided_in_this_method": false, "net_moment_μB_per_formula_unit": 0.21, "dimensions_of_bonding": 3, "is_polar": false, "nearest_neighbours_Å": {"Ga–Ga": 2.61, "Ag–Ag": 2.99, "Ba–Ga": 3.37, "Ba–Ag": 3.41}, "neighbours": {"Ba1": "4 Ag (2 at 3.41 and 2 at 3.51 Å) and 4 Ba (1 at 4.27, 1 at 4.38 and 2 at 4.45 Å)", "Ba2": "3 Ga (2 at 3.45 and 1 at 3.50 Å), 2 Ag at 3.75 Å and 6 Ba at 4.27 to 4.54 Å", "Ba3": "3 Ga (2 at 3.37 and 1 at 3.41 Å), 1 Ag at 3.57 Å and 1 Ba at 4.17 Å", "Ag": "1 Ag at 2.99 Å and 7 Ba at 3.41 to 3.75 Å", "Ga": "2 Ga at 2.61 Å (117° apart) and 6 Ba at 3.37 to 3.50 Å"}, "lowest_mixture_of_other_formulas": [{"formula": "Ba8Ga7", "space_group": "P2_13", "share_of_atoms": 0.429, "formation_energy_eV_per_atom": -0.468, "structure_is_from": "the Materials Project"}, {"formula": "BaAg", "space_group": "Pnma", "share_of_atoms": 0.4, "formation_energy_eV_per_atom": -0.267, "structure_is_from": "the Materials Project"}, {"formula": "Ba", "share_of_atoms": 0.171}], "energy_above_that_mixture_meV_per_atom": 46}, "notes_on_the_results": {"notes": ["The magnetic order is undecided, since the lowest states are too close to rank with confidence."]}, "run_times": {"relaxation_and_ground_state": ["The learned potential PET-MAD, first guess at the structure, which DFT may not use (10 atoms): 13 s on 4 vCPUs (AMD EPYC).", "r²SCAN single point, 2 runs (10 atoms): 21 s (80 k-points, light settings) and 48 s (25 k-points, spin-polarised) on 4 vCPUs (Intel Xeon).", "r²SCAN single point, 7 runs (spin-polarised, light settings): from 20 s (10 atoms, 80 k-points) to 98 s (20 atoms, 40 k-points) on 16 vCPUs (Intel Xeon), summing to 5.8 min.", "r²SCAN relaxation, 11 runs: from 27 s (10 atoms, 192 k-points, 2 steps) to 17 min (20 atoms, 60 k-points, spin-polarised, 6 steps) on 16 vCPUs (Intel Xeon), summing to 51 min.", "r²SCAN single point with band energies (10 atoms, 240 k-points, bands at 168 k-points, spin-polarised): 1.8 min on 16 vCPUs (Intel Xeon).", "Together these used 16 vCPU-hours."]}}